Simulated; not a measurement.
{"material": "amorphous La₄₇Sr₃₀Al₁₂Si₁₁ oxide", "family": "amorphous high-κ oxides", "design": {"base": "La", "second": "Si", "second_percent": 11, "third": "Al", "third_percent": 12, "fourth": "Sr", "fourth_percent": 30, "nitrogen": 0}, "nominal_atomic_percent": {"Al": 4.99, "La": 19.54, "O": 58.42, "Si": 4.57, "Sr": 12.47}, "method": "One cell of this glass, which learned potentials quenched from the melt and DFT then relaxed. One cell's values scatter about the glass's. Springs kept the hot anions from pairing. So fast a quench leaves more disorder than a real glass has, and the composition may really crystallise or unmix. VASP then calculated the cells in r²SCAN+rVV10 at one k-point, without spin. A cell counts as relaxed if no force is over 0.15 eV/Å. A learned potential proposes how the ions follow a strain or a field, and directions in which it slides are pinned. That can leave one cell's modulus a fifth too high. The moduli are Voigt's averages, an upper bound. Neighbours are counted within 1.32 times the cation's usual distance to its three nearest anions, and their means are over the cations. The mean bond length averages each kind of bond's median. The formation energy is from the elements' crystals and molecules, whose runs had their own cutoff and k-meshes, with no correction. The electrons' responses are plain r²SCAN's. The spectrum is of independent electrons on a finer mesh, with the empty bands raised by HSE06's shift. Tauc's line is fitted where α is 30,000 to 200,000 per cm, and no gap is given where it ends well below the cells' lowest transitions. The index is at 633 nm, from ε∞ in a finite field, with that spectrum's dispersion.", "check_against_measurements": {"summary": "Against measurements on dense films and bulk glasses of oxides and oxynitrides, this method's mean error, and its root-mean-square error in a change, were: density 1% low and 5% (45 cases); Young's modulus 18% low and 21% (29 cases); index 1% high and 3% (34 cases); dielectric constant κ 3% low and 37% (76 cases); Tauc gap 13% low and 23% (31 cases, and 1 with no value). Over amorphous materials of all sorts, they were 1% high and 2% for 50 bond lengths, and 1% high and 13% for 53 coordination numbers. No formation energy or thermal conductivity was compared.", "properties": {"density": {"bar": "met", "least_change_taken_as_resolved": "12%"}, "Young's modulus": {"bar": "missed, with an error in a change of 21% (23% among films), against a bar of 11% and 64% for predicting no change", "least_change_taken_as_resolved": "26%"}, "refractive index": {"bar": "missed, with an error in a change of 4.1% among films, against a bar of 3.5% and 19% for predicting no change", "least_change_taken_as_resolved": "7%"}, "dielectric constant κ": {"bar": "missed, with an error in a change of 37% (45% among films), against a bar of 15% and 90% for predicting no change", "least_change_taken_as_resolved": "57%"}, "Tauc gap": {"bar": "missed, with an error in a change of 23%, against a bar of 9% and 39% for predicting no change", "least_change_taken_as_resolved": "26%"}, "mean bond length": {"bar": "missed, with an error in a change of 2.7% among films, against a bar of 2% and 22% for predicting no change", "least_change_taken_as_resolved": "4%"}, "mean coordination number": {"bar": "missed, with an error in a change of 13% (15% among films), against a bar of 10% and 69% for predicting no change", "least_change_taken_as_resolved": "17%"}}}, "known_limit": "In the comparison with measurements, five of nine films with much La or Zr had a calculated κ of 1.6 to 1.8 times the measured one, though two of LaLuO₃ had a third too little. So a rise in κ that comes from adding either may not be real.", "atoms_in_the_cell": {"Al": 5, "La": 19, "O": 57, "Si": 4, "Sr": 13}, "density_g_per_cm3": 5.017, "youngs_modulus_gpa": 48.617, "mean_coordination": 5.854, "mean_bond_length_angstrom": 2.38, "formation_energy_ev_per_atom": -3.394, "bulk_modulus_gpa": 55.023, "shear_modulus_gpa": 17.97, "failures": [], "structure_from_the_learned_potential": {"cubic_cell_side_angstrom": 11.781, "positions_angstrom": {"Al": [[5.286, 0.877, 1.572], [9.91, 3.512, 3.341], [8.575, 11.017, 7.3], [0.971, 1.827, 3.437], [0.675, 5.889, 7.141]], "La": [[3.461, 9.71, 0.349], [8.739, 6.697, 2.5], [9.371, 8.188, 8.352], [0.554, 7.623, 3.352], [6.354, 5.123, 8.417], [5.733, 0.852, 9.72], [10.671, 0.708, 9.826], [11.008, 4.419, 9.178], [6.628, 4.011, 4.082], [8.29, 10.64, 0.095], [11.519, 8.401, 0.005], [3.013, 7.965, 6.345], [11.211, 1.887, 6.308], [11.475, 11.712, 1.463], [2.996, 6.139, 10.561], [6.838, 7.605, 5.599], [5.874, 11.221, 5.679], [0.495, 4.082, 1.064], [7.844, 2.379, 7.046]], "O": [[7.261, 7.346, 8.13], [5.058, 9.131, 6.319], [9.409, 3.047, 4.965], [6.447, 1.753, 5.335], [8.647, 0.981, 11.066], [10.689, 5.67, 11.471], [0.542, 6.831, 5.622], [11.16, 2.387, 2.822], [4.838, 9.309, 2.516], [8.032, 5.739, 0.366], [4.461, 3.693, 6.892], [6.965, 11.688, 7.775], [1.412, 2.36, 5.047], [1.785, 8.484, 10.512], [9.007, 7.454, 4.673], [1.318, 9.524, 1.477], [3.703, 0.091, 1.468], [9.153, 7.704, 10.76], [2.013, 2.76, 2.378], [9.91, 2.528, 8.267], [6.485, 11.312, 1.878], [4.064, 4.677, 4.435], [6.313, 9.979, 10.804], [7.349, 8.767, 1.657], [5.643, 2.049, 2.815], [3.646, 7.845, 8.803], [3.469, 10.32, 9.662], [10.641, 5.122, 3.32], [1.741, 9.388, 7.873], [4.054, 7.512, 0.431], [1.562, 5.971, 2.192], [9.423, 11.287, 2.291], [6.772, 2.842, 9.094], [0.202, 1.61, 11.636], [8.783, 5.189, 9.716], [1.918, 4.077, 11.082], [2.634, 8.254, 4.131], [4.937, 6.289, 6.401], [3.704, 11.738, 5.541], [3.642, 1.515, 9.304], [8.228, 9.454, 6.581], [7.47, 4.718, 6.202], [0.046, 4.213, 6.811], [10.712, 10.446, 11.373], [8.399, 3.446, 2.436], [10.768, 6.409, 7.859], [1.341, 5.614, 8.777], [5.539, 1.698, 0.048], [0.684, 1.369, 8.155], [10.469, 8.225, 2.089], [5.185, 5.641, 10.237], [9.191, 0.258, 5.999], [2.518, 5.426, 6.433], [0.833, 0.103, 3.494], [6.989, 9.888, 4.023], [6.542, 6.262, 3.487], [9.598, 10.613, 8.651]], "Si": [[2.581, 9.021, 9.202], [9.152, 6.076, 11.027], [4.044, 4.992, 6.045], [6.381, 9.764, 2.508]], "Sr": [[1.39, 4.656, 4.39], [5.749, 9.197, 8.635], [2.793, 1.879, 11.653], [2.837, 10.591, 3.511], [9.835, 5.452, 5.763], [3.903, 2.146, 4.549], [6.35, 7.485, 11.486], [8.031, 1.087, 3.398], [2.534, 11.739, 7.756], [7.567, 3.154, 11.641], [9.429, 9.834, 4.293], [4.117, 6.834, 2.749], [2.397, 3.316, 8.266]]}}, "structure_relaxed_by_dft": {"cubic_cell_side_angstrom": 11.779, "positions_angstrom": {"Al": [[5.25, 0.869, 1.453], [9.945, 3.53, 3.58], [8.431, 10.927, 7.604], [0.641, 1.676, 3.519], [0.774, 5.97, 7.213]], "La": [[3.697, 9.725, 0.247], [8.717, 6.51, 2.532], [9.285, 8.054, 8.42], [0.536, 7.452, 3.376], [6.317, 5.156, 8.281], [5.734, 0.892, 9.656], [10.481, 0.789, 9.818], [11.227, 4.53, 9.373], [6.543, 3.957, 4.241], [8.257, 10.442, 11.687], [11.596, 8.445, 0.035], [3.098, 7.996, 6.315], [11.369, 1.97, 6.617], [11.465, 11.689, 1.367], [3.017, 6.14, 10.62], [6.875, 7.754, 5.501], [5.837, 11.383, 5.46], [0.422, 4.021, 1.126], [8.048, 2.337, 7.098]], "O": [[7.19, 7.369, 7.955], [5.095, 9.251, 6.27], [9.756, 3.089, 5.256], [7.063, 1.632, 5.123], [8.45, 0.956, 11.087], [10.68, 5.71, 11.576], [0.57, 6.823, 5.661], [10.872, 2.247, 2.821], [4.848, 9.339, 2.547], [8.023, 5.651, 0.347], [4.628, 3.795, 6.848], [6.801, 11.694, 7.637], [1.292, 2.294, 5.017], [1.851, 8.51, 10.485], [9.034, 7.381, 4.66], [1.287, 9.61, 1.412], [3.643, 0.142, 1.444], [9.121, 7.77, 10.9], [1.722, 2.463, 2.343], [10.004, 2.817, 8.562], [6.452, 11.292, 1.725], [3.975, 4.534, 4.355], [5.966, 9.794, 10.984], [7.347, 8.714, 1.635], [5.658, 2.0, 2.734], [3.766, 7.921, 8.813], [3.456, 10.435, 9.607], [10.795, 5.073, 3.427], [1.82, 9.409, 7.812], [4.074, 7.473, 0.471], [1.613, 5.823, 2.193], [9.413, 11.153, 2.072], [6.788, 2.881, 9.029], [11.756, 1.716, 11.578], [8.847, 5.414, 9.649], [1.755, 4.073, 11.026], [2.612, 8.216, 4.11], [4.992, 6.322, 6.102], [3.673, 0.109, 5.302], [3.709, 1.567, 9.169], [8.481, 9.576, 6.497], [7.563, 4.615, 6.267], [0.237, 4.258, 6.951], [10.757, 10.471, 11.239], [8.388, 3.73, 2.792], [10.934, 6.488, 7.972], [1.558, 5.767, 8.792], [5.428, 1.753, 11.739], [0.838, 1.451, 8.428], [10.497, 8.129, 2.127], [5.177, 5.509, 10.223], [9.617, 0.388, 7.312], [2.597, 5.454, 6.421], [0.538, 11.723, 3.606], [7.062, 9.955, 3.939], [6.565, 6.235, 3.497], [8.63, 10.213, 9.198]], "Si": [[2.642, 9.067, 9.172], [9.164, 6.13, 11.07], [4.072, 4.996, 5.929], [6.403, 9.771, 2.442]], "Sr": [[1.34, 4.606, 4.5], [5.818, 9.309, 8.618], [2.586, 1.762, 11.387], [2.686, 10.527, 3.403], [9.89, 5.484, 5.93], [3.582, 2.09, 3.921], [6.321, 7.355, 11.504], [8.068, 1.173, 2.863], [2.594, 0.01, 7.638], [7.425, 3.261, 11.367], [9.52, 9.718, 4.064], [4.14, 6.824, 2.777], [2.546, 3.441, 8.241]]}}, "run_times": ["melt and quench on the learned potential PET-MAD-S 1.6 (with VASP's single points, to correct its pressure), 6 runs (96 to 99 atoms): 6,848 to 7,139 s each on 4 vCPUs (AMD EPYC).", "r²SCAN+rVV10 relaxation in VASP, 6 runs (96 to 99 atoms): 531 to 4,820 s each on 16 vCPUs (AMD EPYC, Intel Xeon).", "r²SCAN response to a field in VASP, 4 runs (96 to 99 atoms): 1,920 to 3,274 s each on 16 vCPUs (AMD EPYC, Intel Xeon).", "r²SCAN+rVV10 force constants in VASP, 4 runs (96 to 99 atoms): 1,040 to 1,668 s each on 16 vCPUs (AMD EPYC, Intel Xeon).", "r²SCAN+rVV10 elastic constants in VASP, 6 runs (96 to 99 atoms): 1,469 to 2,708 s each on 16 vCPUs (AMD EPYC, Intel Xeon).", "HSE06 levels in VASP, 4 runs (96 to 99 atoms): 464 to 616 s each on 16 vCPUs (AMD EPYC, Intel Xeon).", "r²SCAN optical spectrum in VASP, 4 runs (96 to 99 atoms): 998 to 1,326 s each on 16 vCPUs (AMD EPYC, Intel Xeon)."]}